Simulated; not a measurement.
{"material": "amorphous Ti₄₈La₃₅Hf₁₇ oxide", "family": "optical oxide films and glasses", "design": {"base": "Ti", "second": "Hf", "second_percent": 17, "third": "La", "third_percent": 35, "fourth": null, "fourth_percent": 0}, "nominal_atomic_percent": {"Hf": 6.02, "La": 12.39, "O": 64.6, "Ti": 16.99}, "method": "The learned potential PET-MAD-S 1.6 cooled 6 melts of about 99 atoms (starting temperature 3800 to 4200 K) at 84 to 91 K/ps, with its pressure corrected to DFT's, to 45% of their starting temperature, and then to 300 K in a few ps. r²SCAN+rVV10 then relaxed each glass's atoms and volume at 0 K. Springs kept the hot anions from pairing. So fast a quench leaves more disorder than a real glass has, and the composition may really crystallise or unmix. VASP then calculated the cells in r²SCAN+rVV10 at one k-point, without spin. A cell counts as relaxed if no force is over 0.15 eV/Å. A learned potential proposes how the ions follow a strain or a field, and directions in which it slides are pinned. That can leave one cell's modulus a fifth too high. The moduli are Voigt's averages, an upper bound. Neighbours are counted within 1.32 times the cation's usual distance to its three nearest anions, and their means are over the cations. The mean bond length averages each kind of bond's median. The formation energy is from the elements' crystals and molecules, whose runs had their own cutoff and k-meshes, with no correction. The electrons' responses are plain r²SCAN's. The spectrum is of independent electrons on a finer mesh, with the empty bands raised by HSE06's shift. Tauc's line is fitted where α is 30,000 to 200,000 per cm, and no gap is given where it ends well below the cells' lowest transitions. The index is at 633 nm, from ε∞ in a finite field, with that spectrum's dispersion.", "check_against_measurements": {"summary": "Against measurements on dense films and bulk glasses of oxides and oxynitrides, this method's mean error, and its root-mean-square error in a change, were: density 1% low and 5% (45 cases); Young's modulus 18% low and 21% (29 cases); index 1% high and 3% (34 cases); dielectric constant κ 3% low and 37% (76 cases); Tauc gap 13% low and 23% (31 cases, and 1 with no value). Over amorphous materials of all sorts, they were 1% high and 2% for 50 bond lengths, and 1% high and 13% for 53 coordination numbers. No formation energy or thermal conductivity was compared.", "properties": {"density": {"bar": "met", "least_change_taken_as_resolved": "12%"}, "Young's modulus": {"bar": "missed, with an error in a change of 21% (23% among films), against a bar of 11% and 64% for predicting no change", "least_change_taken_as_resolved": "26%"}, "refractive index": {"bar": "missed, with an error in a change of 4.1% among films, against a bar of 3.5% and 19% for predicting no change", "least_change_taken_as_resolved": "7%"}, "dielectric constant κ": {"bar": "missed, with an error in a change of 37% (45% among films), against a bar of 15% and 90% for predicting no change", "least_change_taken_as_resolved": "57%"}, "Tauc gap": {"bar": "missed, with an error in a change of 23%, against a bar of 9% and 39% for predicting no change", "least_change_taken_as_resolved": "26%"}, "mean bond length": {"bar": "missed, with an error in a change of 2.7% among films, against a bar of 2% and 22% for predicting no change", "least_change_taken_as_resolved": "4%"}, "mean coordination number": {"bar": "missed, with an error in a change of 13% (15% among films), against a bar of 10% and 69% for predicting no change", "least_change_taken_as_resolved": "17%"}}}, "known_limit": "In the comparison with measurements, five of nine films with much La or Zr had a calculated κ of 1.6 to 1.8 times the measured one, though two of LaLuO₃ had a third too little. So a rise in κ that comes from adding either may not be real.", "density_g_per_cm3": {"mean": 5.868, "standard_error": 0.034, "cells": 6}, "youngs_modulus_gpa": {"mean": 106.157, "standard_error": 1.256, "cells": 6}, "refractive_index": {"mean": 2.184, "standard_error": 0.015, "cells": 4}, "static_dielectric_constant": {"mean": 25.483, "standard_error": 1.78, "cells": 4}, "tauc_gap_ev": {"mean": 4.394, "standard_error": 0.045, "cells": 4}, "mean_coordination": {"mean": 6.431, "standard_error": 0.05, "cells": 6}, "mean_bond_length_angstrom": {"mean": 2.213, "standard_error": 0.005, "cells": 6}, "formation_energy_ev_per_atom": {"mean": -3.587, "standard_error": 0.004, "cells": 6}, "reuss_lower_bound_on_youngs_modulus_gpa": 95.656, "neighbours": {"Hf": {"O": {"number": 6.472, "median_distance_angstrom": 2.117}}, "La": {"O": {"number": 7.838, "median_distance_angstrom": 2.525}}, "O": {"Hf": {"number": 0.605, "median_distance_angstrom": 2.117}, "La": {"number": 1.506, "median_distance_angstrom": 2.525}, "Ti": {"number": 1.413, "median_distance_angstrom": 1.92}}, "Ti": {"O": {"number": 5.386, "median_distance_angstrom": 1.92}}}, "spectrum": {"note": "Near and below the gap it includes the defect states that so fast a quench leaves.", "photon_energy_ev": [3.4, 3.9, 4.4, 4.9, 5.4, 5.9, 6.4, 6.9, 7.4], "epsilon_2": [0.0, 0.0, 0.053, 0.665, 2.351, 3.843, 4.477, 4.722, 4.986]}, "notes_on_the_results": {"remarks": ["HSE06's highest filled and lowest empty levels at Γ, which may be a defect's, lie 4.11, 4.09, 4.25, 4.46 eV apart in the cells. It puts the six levels on each side of the gap 1.19 eV further apart, on average, than r²SCAN does.", "Tauc's line is fitted to the cells' mean r²SCAN spectrum of independent electrons, raised by that much, where α is 30,000 to 200,000 cm⁻¹. α first reaches 10,000 cm⁻¹ at 4.55 eV and 100,000 cm⁻¹ at 5.10 eV.", "The cells' own indices are 2.221, 2.183, 2.150, 2.182, and those cells' mean density is 5.879 g/cm³."]}, "run_times": ["melt and quench on the learned potential PET-MAD-S 1.6 (with VASP's single points, to correct its pressure), 6 runs (96 to 104 atoms): 11,458 to 32,006 s each on 4 vCPUs (AMD EPYC).", "r²SCAN+rVV10 relaxation in VASP, 6 runs (96 to 104 atoms): 923 to 1,455 s each on 16 vCPUs (AMD EPYC, Intel Xeon).", "r²SCAN response to a field in VASP, 4 runs (96 to 99 atoms): 1,534 to 3,358 s each on 16 vCPUs (AMD EPYC, Intel Xeon).", "r²SCAN+rVV10 force constants in VASP, 4 runs (96 to 99 atoms): 723 to 1,663 s each on 16 vCPUs (AMD EPYC, Intel Xeon).", "r²SCAN+rVV10 elastic constants in VASP, 6 runs (96 to 104 atoms): 1,367 to 3,761 s each on 16 vCPUs (AMD EPYC, Intel Xeon).", "HSE06 levels in VASP, 4 runs (96 to 99 atoms): 433 to 484 s each on 16 vCPUs (AMD EPYC).", "r²SCAN optical spectrum in VASP, 4 runs (96 to 99 atoms): 701 to 1,302 s each on 16 vCPUs (AMD EPYC, Intel Xeon)."]}